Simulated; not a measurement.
{"material": "amorphous SiO₂/largely crystalline HfO₂ with an oxide layer of 75% Mg and 25% V", "family": "dipole layers between amorphous silica and largely crystalline hafnia", "design": {"dopant": "V", "codopant": "Mg", "share": 75}, "added_cations_1e14_per_cm2": {"Mg": 5.44, "V": 1.81}, "method": "Learned potentials made this structure. NEP89 quenched the two films, and PET-MAD relaxed them, and then, with every mass set to 25 u, melted the middle of the stack at 5000 K, held it at 3200 K for 4.5 ps, cooled it to 1400 K in 9 ps and then to 100 K, and relaxed it. r²SCAN at 500 eV (PAW, Γ point, dipole correction) then relaxed it for up to 12 steps, towards 0.12 eV/Å. Atoms tagged 0 stayed where the potentials put them, and those tagged 2 moved as one body. The undoped stacks' and crystalline oxides' values were calculated beforehand in the DFT code, with the same PAW files. A threshold shift is the vacuum step of a blank, which is the same stack with a layer of HfO₂, less this stack's.", "check_against_measurements": "This method missed its check: for six elements, differences between mean shifts were 0.32 V off, where 0.25 was allowed and predicting no change gives 0.44. That supports a large change's direction, and not its size. The other quantities are unchecked. No measured shift was compared for V.", "limits": "There is no silicon channel, gate metal or fixed charge, and the layer was put at the interface by hand. The potentials have no explicit long-range electrostatics. PET-MAD's energies favour large dipoles more than r²SCAN's do, so it probably exaggerates differences between layers. The slab's free faces can set its gap. The melt's height is fixed by an assumed volume for each oxide, which the added thickness mostly repeats.", "note": "This is one small glass. Its step scatters from glass to glass by 0.6 to 1.2 V, depending on the layer, so only the mean of many is a prediction. A state's shares are as the DFT code divides it among the atoms, and another division would give other shares.", "zero_of_the_shifts": "The blank only adds HfO₂ to HfO₂, which should shift nothing, yet its vacuum step lies 0.26 ± 0.05 V from that of the stack with no layer, for an unknown cause. So the zero of these shifts is unsure by about that much, and those from the blank were mostly more negative than the measured ones.", "threshold_shift_of_all_cells_V": {"mean": -0.298, "standard_error": 0.081, "cells": 127, "mean_from_the_stack_with_no_layer": -0.029}, "r2SCAN": {"vacuum_step_hafnia_less_silica_eV": -1.378, "slab_gap_eV": 1.838, "highest_filled_state_shares": {"Si": 0.04, "O": 0.95, "Hf": 0.0, "Mg": 0.01, "V": 0.0}, "lowest_empty_state_shares": {"Si": 0.0, "O": 0.22, "Hf": 0.04, "Mg": 0.0, "V": 0.74}, "threshold_shift_V": 0.137, "largest_force_left_eV_per_angstrom": 0.193, "dopants": {"Mg": {"effective_coordination_number": 4.15, "oxygen_bond_angstrom": 1.987, "share_of_its_oxygens_on_Si": 0.55, "share_of_its_oxygens_on_Hf": 0.59}, "V": {"effective_coordination_number": 4.12, "oxygen_bond_angstrom": 1.745, "share_of_its_oxygens_on_Si": 0.11, "share_of_its_oxygens_on_Hf": 0.56}}, "Si_O_Si_bridges": 38, "oxygens_on_one_Si": 20, "O_O_bonds": 0}, "structure_from_the_learned_potentials": {"cell_angstrom": [10.5, 10.5, 29.0], "elements": "Si Si O O O O Si Si O Si Si Si O O Si O O O O O Si Si Si O Si Si O O Si Si O Si O O O O O Si Si O O O O O O O O O O O Si O Si O O O Si O O O Si O O O O O O O O Si Si O O O O O Hf Hf Hf O O O Hf O O O O O Hf O Hf O Hf O O O O Hf O O Hf O Hf Hf Hf O O Hf Hf O Hf O O O O O Hf O O O O O Hf Hf Hf O Hf O Hf O O O O O O Hf O O O O O Hf O Hf O O O Mg O O Mg O V O Mg O Mg O Mg O V Mg O", "tags": "1110111010001000001010101001111100010000111001100100101001011110011001011121111112121222212121211222122211121122221211122121211222111122222211211111111111111111111", "positions_angstrom": [[9.562, 0.425, 15.045], [8.015, 1.133, 9.454], [1.958, 5.709, 9.835], [2.651, 1.291, 7.482], [9.507, 9.396, 15.643], [8.57, 9.142, 12.286], [4.993, 9.045, 15.617], [8.625, 1.405, 6.372], [7.88, 6.584, 12.655], [2.862, 2.906, 7.412], [1.826, 6.92, 8.765], [10.411, 3.842, 6.323], [2.095, 7.477, 13.391], [6.499, 3.457, 7.646], [7.624, 4.631, 7.69], [4.256, 3.054, 6.491], [7.015, 5.874, 6.866], [8.949, 10.359, 5.95], [6.044, 8.397, 12.574], [7.37, 8.236, 5.824], [8.328, 0.258, 12.23], [3.783, 0.12, 7.519], [2.25, 4.125, 10.125], [3.461, 9.398, 6.488], [7.461, 8.014, 11.951], [7.291, 8.768, 9.03], [8.755, 1.414, 8.015], [8.616, 4.748, 14.156], [8.901, 5.219, 12.655], [7.293, 3.974, 10.454], [0.534, 1.07, 15.168], [5.32, 3.654, 14.983], [2.096, 7.242, 5.619], [6.136, 8.044, 8.14], [7.091, 1.838, 5.886], [1.911, 9.552, 16.215], [9.135, 4.276, 7.235], [0.604, 6.722, 6.106], [6.324, 7.329, 6.677], [3.176, 3.6, 8.871], [8.594, 1.096, 16.19], [9.178, 0.783, 13.509], [7.245, 2.438, 9.947], [7.843, 4.937, 9.253], [9.776, 2.42, 5.74], [7.448, 7.877, 10.35], [1.769, 8.289, 9.654], [1.421, 3.504, 6.906], [3.222, 7.095, 7.942], [8.412, 4.113, 11.611], [3.409, 7.758, 6.464], [8.639, 8.682, 8.071], [4.623, 4.412, 12.128], [4.869, 7.239, 5.955], [3.738, 9.115, 11.485], [10.0, 7.893, 5.841], [8.78, 8.806, 6.423], [1.799, 0.202, 10.683], [7.026, 10.352, 9.278], [5.854, 4.347, 11.057], [1.675, 0.642, 16.218], [5.794, 5.201, 15.1], [0.932, 3.277, 10.323], [5.224, 0.85, 7.295], [3.758, 9.966, 8.98], [10.39, 5.733, 12.322], [3.255, 3.976, 11.416], [0.204, 5.249, 5.486], [0.657, 6.54, 7.724], [2.728, 9.528, 10.208], [5.748, 2.313, 6.774], [9.071, 0.806, 10.75], [1.283, 0.891, 17.819], [3.736, 9.996, 19.429], [7.878, 2.529, 23.509], [6.823, 0.697, 12.198], [4.285, 5.973, 16.393], [10.206, 4.088, 19.131], [7.947, 9.748, 17.15], [6.019, 6.09, 19.899], [4.769, 7.49, 15.037], [2.628, 6.034, 23.502], [9.874, 7.775, 19.359], [10.319, 2.532, 23.452], [3.21, 7.468, 18.994], [7.88, 6.028, 23.504], [2.621, 9.533, 23.506], [10.273, 7.785, 21.495], [9.024, 7.781, 23.082], [0.627, 7.786, 17.867], [6.437, 9.529, 21.981], [0.976, 2.611, 19.881], [9.025, 0.778, 23.084], [0.72, 5.99, 19.829], [7.55, 4.276, 21.692], [4.059, 2.404, 18.787], [9.023, 2.258, 19.062], [3.771, 0.78, 23.082], [5.023, 0.779, 21.497], [7.553, 0.777, 21.696], [10.432, 0.854, 19.401], [5.024, 7.778, 21.495], [3.771, 7.782, 23.079], [3.774, 4.281, 23.083], [5.275, 0.76, 19.365], [6.253, 9.489, 19.873], [6.337, 2.695, 15.757], [1.188, 6.034, 21.976], [4.053, 7.799, 13.064], [3.739, 4.92, 18.235], [6.438, 6.028, 21.98], [7.552, 7.78, 21.694], [5.023, 4.279, 21.499], [10.275, 0.78, 21.496], [5.746, 6.869, 17.592], [10.32, 6.033, 23.449], [2.814, 3.095, 17.413], [6.606, 9.178, 15.793], [7.943, 7.911, 18.302], [2.301, 7.784, 21.687], [2.303, 0.783, 21.69], [6.728, 0.732, 17.9], [6.437, 2.526, 21.982], [7.642, 2.588, 17.349], [1.185, 9.534, 21.976], [6.294, 2.524, 19.904], [2.405, 9.143, 18.25], [10.316, 9.534, 23.451], [1.188, 2.532, 21.978], [2.626, 2.533, 23.507], [6.678, 4.39, 17.997], [8.125, 6.203, 16.381], [9.249, 9.841, 18.764], [1.184, 4.246, 17.728], [5.062, 9.529, 23.449], [9.025, 4.277, 23.079], [5.068, 2.529, 23.455], [5.07, 6.033, 23.455], [7.873, 9.529, 23.514], [2.302, 4.282, 21.692], [2.502, 6.673, 16.403], [5.226, 4.192, 19.406], [10.274, 4.278, 21.493], [5.101, 7.907, 19.329], [1.007, 9.469, 19.844], [4.408, 9.74, 14.244], [8.812, 5.815, 19.076], [7.26, 6.241, 14.582], [4.969, 3.407, 13.406], [2.915, 1.621, 16.051], [5.212, 10.314, 12.53], [4.355, 9.19, 17.11], [1.077, 6.083, 13.623], [1.869, 4.751, 14.001], [9.688, 4.925, 15.758], [0.068, 6.475, 14.982], [1.941, 6.093, 18.261], [3.94, 3.932, 15.903], [0.532, 1.508, 10.662], [9.205, 3.818, 17.202], [7.473, 6.172, 17.907], [0.789, 8.003, 15.904], [4.501, 5.96, 12.589]]}, "structure_after_r2SCAN": {"cell_angstrom": [10.5, 10.5, 29.0], "elements": "Si Si O O O O Si Si O Si Si Si O O Si O O O O O Si Si Si O Si Si O O Si Si O Si O O O O O Si Si O O O O O O O O O O O Si O Si O O O Si O O O Si O O O O O O O O Si Si O O O O O Hf Hf Hf O O O Hf O O O O O Hf O Hf O Hf O O O O Hf O O Hf O Hf Hf Hf O O Hf Hf O Hf O O O O O Hf O O O O O Hf Hf Hf O Hf O Hf O O O O O O Hf O O O O O Hf O Hf O O O Mg O O Mg O V O Mg O Mg O Mg O V Mg O", "tags": "1110111010001000001010101001111100010000111001100100101001011110011001011121111112121222212121211222122211121122221211122121211222111122222211211111111111111111111", "positions_angstrom": [[9.611, 0.79, 14.906], [8.004, 1.14, 9.437], [1.964, 5.72, 9.832], [2.651, 1.291, 7.482], [9.563, 9.776, 15.526], [8.579, 9.212, 12.315], [5.028, 9.348, 15.434], [8.625, 1.405, 6.372], [7.897, 6.622, 12.634], [2.862, 2.906, 7.412], [1.826, 6.92, 8.765], [10.411, 3.842, 6.323], [2.133, 7.508, 13.279], [6.499, 3.457, 7.646], [7.624, 4.631, 7.69], [4.256, 3.054, 6.491], [7.015, 5.874, 6.866], [8.949, 10.359, 5.95], [6.05, 8.484, 12.466], [7.37, 8.236, 5.824], [8.334, 0.324, 12.171], [3.783, 0.12, 7.519], [2.232, 4.136, 10.106], [3.461, 9.398, 6.488], [7.495, 8.065, 11.941], [7.291, 8.768, 9.03], [8.755, 1.414, 8.015], [8.863, 4.829, 14.129], [8.947, 5.272, 12.59], [7.28, 3.983, 10.442], [0.585, 1.458, 14.941], [5.281, 3.922, 14.906], [2.096, 7.242, 5.619], [6.136, 8.044, 8.14], [7.091, 1.838, 5.886], [1.916, 9.95, 16.054], [9.135, 4.276, 7.235], [0.604, 6.722, 6.106], [6.324, 7.329, 6.677], [3.176, 3.6, 8.871], [8.654, 1.502, 16.024], [9.212, 0.996, 13.351], [7.242, 2.45, 9.932], [7.843, 4.937, 9.253], [9.776, 2.42, 5.74], [7.518, 7.894, 10.344], [1.747, 8.301, 9.632], [1.421, 3.504, 6.906], [3.222, 7.095, 7.942], [8.371, 4.135, 11.626], [3.409, 7.758, 6.464], [8.639, 8.682, 8.071], [4.6, 4.498, 12.045], [4.869, 7.239, 5.955], [3.715, 9.184, 11.422], [10.0, 7.893, 5.841], [8.78, 8.806, 6.423], [1.757, 0.227, 10.633], [7.026, 10.352, 9.278], [5.818, 4.37, 10.975], [1.734, 1.044, 15.991], [5.816, 5.46, 14.955], [0.907, 3.299, 10.29], [5.224, 0.85, 7.295], [3.758, 9.966, 8.98], [10.39, 5.879, 12.172], [3.215, 3.996, 11.41], [0.204, 5.249, 5.486], [0.657, 6.54, 7.724], [2.689, 9.553, 10.166], [5.748, 2.313, 6.774], [9.082, 0.81, 10.691], [1.291, 1.458, 17.548], [3.758, 10.393, 19.196], [7.916, 2.933, 23.279], [6.838, 0.767, 12.109], [4.3, 6.299, 16.253], [10.22, 4.5, 18.931], [7.975, 10.108, 16.962], [6.064, 6.475, 19.68], [4.804, 7.774, 14.906], [2.666, 6.438, 23.273], [9.896, 8.182, 19.15], [10.358, 2.936, 23.222], [3.261, 7.814, 18.798], [7.918, 6.432, 23.274], [2.66, 9.937, 23.277], [10.312, 8.189, 21.265], [9.063, 8.185, 22.852], [0.65, 8.151, 17.671], [6.476, 9.933, 21.752], [1.065, 3.043, 19.612], [9.064, 1.182, 22.854], [0.772, 6.362, 19.614], [7.589, 4.68, 21.462], [4.097, 2.78, 18.588], [9.066, 2.655, 18.929], [3.81, 1.184, 22.852], [5.062, 1.183, 21.267], [7.591, 1.181, 21.466], [10.484, 1.26, 19.174], [5.063, 8.182, 21.265], [3.81, 8.186, 22.849], [3.812, 4.685, 22.854], [5.304, 1.146, 19.146], [6.285, 9.883, 19.658], [6.294, 2.984, 15.702], [1.226, 6.438, 21.746], [4.093, 7.89, 12.962], [3.68, 5.261, 18.087], [6.476, 6.432, 21.751], [7.59, 8.184, 21.464], [5.062, 4.683, 21.269], [10.314, 1.184, 21.266], [5.766, 7.216, 17.398], [10.359, 6.437, 23.219], [2.744, 3.4, 17.288], [6.63, 9.543, 15.617], [7.949, 8.308, 18.146], [2.34, 8.188, 21.458], [2.341, 1.187, 21.46], [6.783, 1.084, 17.724], [6.475, 2.93, 21.752], [7.66, 2.955, 17.227], [1.224, 9.938, 21.747], [6.34, 2.922, 19.658], [2.469, 9.467, 18.042], [10.354, 9.938, 23.221], [1.227, 2.936, 21.749], [2.665, 2.937, 23.278], [6.683, 4.785, 17.804], [8.21, 6.539, 16.316], [9.311, 10.237, 18.554], [1.129, 4.68, 17.391], [5.101, 9.933, 23.22], [9.063, 4.681, 22.849], [5.107, 2.933, 23.226], [5.109, 6.437, 23.225], [7.912, 9.933, 23.285], [2.341, 4.686, 21.462], [2.523, 7.058, 16.205], [5.221, 4.572, 19.195], [10.313, 4.682, 21.264], [5.153, 8.295, 19.102], [1.066, 9.893, 19.607], [4.396, 9.993, 14.076], [8.843, 6.219, 18.968], [7.488, 6.214, 14.571], [4.947, 3.566, 13.355], [3.008, 1.981, 15.86], [5.189, 10.428, 12.349], [4.391, 9.497, 16.933], [0.955, 6.283, 13.551], [1.399, 4.863, 14.236], [10.266, 4.954, 15.626], [-0.051, 6.895, 14.783], [1.957, 6.468, 18.05], [3.907, 4.279, 15.789], [0.492, 1.537, 10.644], [9.189, 4.214, 17.058], [7.506, 6.528, 17.787], [0.824, 8.358, 15.708], [4.468, 6.053, 12.453]]}, "run_times": ["melt and quench of 2 cells with the learned potential PET-MAD, 64 runs (163 atoms): 3,228 to 6,364 s each on 4 vCPUs (AMD EPYC, Intel Xeon).", "r²SCAN relaxation, 128 runs (163 atoms): 107 to 753 s each on 16 vCPUs (AMD EPYC, Intel Xeon).", "HSE06 single point, 4 runs (163 atoms): 547 to 902 s each on 16 vCPUs (AMD EPYC, Intel Xeon)."]}